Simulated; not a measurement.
{"formula": "LiNb3O8", "space_group": "Cm", "property": "band gap", "method": {"name": "HSE06, without phonons or spin–orbit coupling, but for the values that name the coupling", "program": "dft", "known_error": "In our tests on 25 oxides of early transition metals to which it gave 2 to 4 eV, HSE06 missed the measured gap, mostly an edge of absorption, by 0.4 eV on average, and was usually too wide."}, "notes": ["HSE06's band edges were sought on its k-mesh, at points where the ground state's bands lie at or near their edges, and where its own levels pointed to a narrower gap. So a place that symmetry doesn't fix is usually taken from those bands, and is only rough.", "Coordinates of k are in the reciprocal axes of the conventional cell."], "structure": {"cell": {"a": 12.977, "b": 3.835, "c": 6.747, "beta": 107.84}, "sites": [["Li", "2a", 0, 0, 0], ["Nb", "2a", 0.0806, 0, 0.5609], ["Nb", "2a", 0.2819, 0, 0.0128], ["Nb", "2a", 0.3826, 0, 0.6104], ["O", "2a", 0.0473, 0, 0.2917], ["O", "2a", 0.1336, 0, 0.9101], ["O", "2a", 0.2365, 0, 0.6327], ["O", "2a", 0.3168, 0, 0.3038], ["O", "2a", 0.4239, 0, 0.9029], ["O", "2a", 0.5433, 0, 0.5917], ["O", "2a", 0.8038, 0, 0.9876], ["O", "2a", 0.9201, 0, 0.6017]], "relaxed_in": "r²SCAN", "starting_structure": "a calculated one from the Alexandria database"}, "values": {"band_gap_eV": 3.85, "gap_type": "indirect", "valence_top_at": "zone-boundary point k = (0.5, 0.5, 0)", "conduction_bottom_at": "near k = (0.6, 0.37, −0.47)", "least_direct_gap_eV": 3.88, "least_direct_gap_at": "near k = (0.62, 0.44, −0.37)", "band_gap_with_spin_orbit_eV": 3.83}, "measured": ["Measured on LiNb3O8 (P21/c): band gap 3.89 eV (powder, optical absorption edge).", "Measured on LiNb3O8 (P21/c): band gap 3.76 eV (powder, diffuse reflectance).", "Measured on LiNb3O8 (P21/c): band gap 3.71 eV (powder, diffuse reflectance)."], "ground_state": {"method": "r²SCAN", "program": "dft", "energy_above_hull_meV_per_atom": 63, "band_gap_eV": 2.78, "magnetic_order": "none"}, "notes_on_the_results": {"notes": ["The gap with spin–orbit coupling is HSE06's, less the 0.02 eV that the coupling takes from the gap in r²SCAN on this structure.", "The remaining notes are on the crystal's structure and ground state.", "The crystal lies 63 meV per atom above another structure of this formula, a measured one (COD 9015591) in space group P2_1/c."]}, "run_times": {"this_property": ["HSE06 single point with band energies (12 atoms, 72 k-points, bands at 7 k-points): 29 s on 16 vCPUs (AMD EPYC).", "r²SCAN+SOC single point with band energies (12 atoms, 72 k-points, with a search for the band edges over many further k-points): 31 s on 16 vCPUs (Intel Xeon).", "Together these used 16 vCPU-minutes.", "Of these, the runs added for a study of the band edges with spin–orbit coupling (methods run: r²SCAN+SOC) used 8.3 vCPU-minutes.", "A calculation may also rest on runs that weren't added for it."]}}